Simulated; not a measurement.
{"formula": "AgUI6", "space_group": "P-31m", "property": "Bader charges", "method": {"name": "r²SCAN+rVV10, with Bader's analysis of the density", "program": "our DFT code", "known_error": "In our tests on over 100 crystals, our DFT code's and VASP's mean charges of an element differed by 0.01 e in the median, and by about 0.3 e at most, in perchlorates, where our DFT code's match a calculation with all the electrons."}, "notes": ["A Bader charge is not an oxidation state: in a salt it's usually smaller, and in an alloy it also counts how the atoms share the space.", "Our own script averages the atoms' charges, and gives any maximum of the density on a bond between two like atoms of a non-metal or metalloid to those atoms.", "The values leave out spin–orbit coupling.", "The remaining notes are on the crystal's structure and ground state.", "A partly filled 5f shell has several states in r²SCAN, and a calculation can end in one that is up to 0.1 eV per atom above the lowest, with another gap and another ranking of the magnetic orders.", "The ground state's moments on uranium are the spins alone, without the orbital moments that spin–orbit coupling brings. The real moments on uranium, and their order, may be quite different, or they may vanish.", "r²SCAN puts the filled 5f levels of uranium too high and the empty ones too low, so the real gap may be much wider than r²SCAN's, as it was by 1.5 to 2 eV in our tests of three dioxides.", "r²SCAN+rVV10 can choose the wrong magnetic order, or give one to a crystal that really has none."], "caution": "The crystal's structure or ground state is in some doubt; see the notes after the results.", "values": {"mean_charges_e": {"Ag": 0.35, "U": 1.96, "I": -0.38}, "mean_basin_volumes_Å3": {"Ag": 19.8, "U": 20.2, "I": 46.4}}, "structure": {"cell": {"a": 7.268, "c": 6.99}, "sites": [["Ag", "1a", 0, 0, 0], ["U", "1b", 0, 0, 0.5], ["I", "6k", 0.3299, 0, 0.258]], "relaxed_in": "r²SCAN+rVV10", "starting_structure": "a guess, made by putting other elements into another crystal's structure, and relaxing or resizing it with learned potentials"}, "ground_state": {"method": "r²SCAN+rVV10", "program": "our DFT code", "energy_above_hull_meV_per_atom": 0, "magnetic_order": "antiferromagnetic"}, "notes_on_the_results": {"notes": ["The remaining notes are on the crystal's structure and ground state.", "The ground state's band edges weren't searched for again with spin–orbit coupling, so its gap with that may be too wide."]}, "run_times": {"this_property": ["Our DFT code, r²SCAN+rVV10 single point with Bader charges (16 atoms, 96 k-points, spin-polarised): 2.9 min on 16 vCPUs (Intel Xeon)."]}}